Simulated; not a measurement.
{"formula": "MgZn3Se4", "space_group": "I-42m", "property": "point defect", "of": {"defect": "interstitial Se"}, "method": {"name": "HSE06 supercell at one k-point, with the atoms held where r²SCAN left them after a search in PBEsol, and corrected for its size", "program": "VASP 6.6.1, with our DFT code for the band gap and the permittivities, and pydefect 0.10.1 for the correction", "known_error": "This sort of defect wasn't checked systematically, but donors' levels deeper than 0.1 eV were 0.3 eV from measured ones on average, and anion vacancies' 0.5 eV."}, "notes": ["Each charge's spin was chosen in PBEsol, at a k-point that splits degenerate levels, so a higher one may be the true one. Only its likeliest places were calculated, so a lower one may have been missed. Only the nearest neighbours are listed, so longer bonds may be left out.", "The remaining notes are on the crystal's structure and ground state.", "The gap in r²SCAN is typically 20 to 30% too narrow, by our tests."], "caution": "Some of these results are doubtful; see the notes after them.", "values": {"host_band_gap_eV": 2.68, "stable_charges": [2, 1, 0], "transition_levels": [{"charges": "+2/+1", "above_valence_band_eV": 0.31, "below_conduction_band_eV": 2.37}, {"charges": "+1/0", "above_valence_band_eV": 0.34, "below_conduction_band_eV": 2.34}]}, "structure": {"cell": {"a": 5.739, "c": 11.464}, "sites": [["Mg", "2a", 0, 0, 0], ["Zn", "2b", 0, 0, 0.5], ["Zn", "4d", 0, 0.5, 0.25], ["Se", "8i", 0.2422, 0.2422, 0.3718]], "relaxed_in": "r²SCAN", "starting_structure": "a calculated one from the Alexandria database"}, "ground_state": {"method": "r²SCAN", "program": "our DFT code", "energy_above_hull_meV_per_atom": 11, "magnetic_order": "none"}, "notes_on_the_results": {"notes": ["Charges from +2 to −2 were calculated, in a supercell of 48 atoms whose images lie 10.7 Å apart. There, at one mean-value k-point, away from Γ, VASP relaxed 16 defect structures with PBEsol, and then, with r²SCAN, the best at each charge that the defect held. A relaxation stops, often at its first step in the second functional, once it is predicted to gain under 4 meV more in the first or 8 meV in the second, and that gain is counted. One that runs out of steps may have up to 50 meV left. The size correction (after Kumagai and Oba) uses a static permittivity of 8.7.", "VASP then ran HSE06 on five of the defect's structures and on the perfect cell, with the atoms held. Those are the states that were stable in r²SCAN or might become so, and the hybrid hasn't tested any other charge. The valence-band top is the perfect cell's highest level, moved by r²SCAN's step from its k-point to the true top, and the gap of 2.7 eV is HSE06's by our DFT code.", "As the Fermi level rises through the gap, the defect's charge goes from +2 to +1, then 0. (+2/+1) lies 0.31 eV above the valence-band top and 2.37 eV below the conduction-band bottom. (+1/0) lies 0.34 eV above the valence-band top and 2.34 eV below the conduction-band bottom. No negative state was found to be stable in the gap (though the crossing (0/−2) lies only 0.28 eV inside the conduction band).", "Counting from the valence-band top, the study from r²SCAN's energies, in the same gap, has (+2/+1) at 0.19 eV; (+1/0) at 0.39 eV.", "At a charge of 0, it has 1 Zn at 2.34 Å, 1 Se at 2.39 Å and 1 Mg at 2.65 Å, and one Se atom has moved 1.1 Å away from it. At a charge of +1, with one unpaired electron and 68% of the atoms' spin on two Se, it has 1 Se at 2.33 Å, 2 Zn at 2.43 to 2.77 Å and 1 Mg at 2.76 Å, and one Se atom has moved 1.2 Å away from it. At a charge of +2, it has 2 Se at 2.41 Å and 1 Zn at 2.44 Å, and one Zn atom has moved 1.4 Å away from it.", "The charge +1 is stable by only 0.02 eV, which is within this method's error, so it may not be stable at all. HSE06 often makes so wide a gap too narrow, by a few tenths of an eV or, in the widest, by over 2 eV, so levels may lie further from one edge or both than is given, and one just inside the true gap may be missed."]}, "run_times": {"this_property": ["Our DFT code, r²SCAN single point (8 atoms, 75 k-points): 8 s on 4 vCPUs (Intel Xeon 6975P-C).", "Our DFT code, HSE06 single point with band energies (8 atoms, 75 k-points, bands at 1 k-point): 45 s on 16 vCPUs (Intel Xeon).", "Our DFT code, r²SCAN single point with band energies (8 atoms, 5×5×5 k-mesh, bands at 4 k-points): 6 s on 4 vCPUs (Intel Xeon 6975P-C).", "Our DFT code, r²SCAN DFPT Γ-point phonons, permittivity and Born charges with their ground state (8 atoms, 75 k-points, further k-points of its own for the field's response): 2.3 min on 4 vCPUs (Intel Xeon Platinum 8488C).", "pydefect, finite-size charge corrections, 19 runs: 2 to 3 s each on 4 vCPUs, summing to 39 s.", "Its runs, timed or not, include those on the perfect crystal, and the semilocal search for the defect's structures."]}}